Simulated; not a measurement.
{"formula": "NaFeO2", "space_group": "R-3m", "property": "lattice thermal conductivity", "of": {"temperature_K": 300}, "method": {"name": "the phonons' Boltzmann equation with three-phonon, four-phonon and isotope scattering but none by spins, and wave-like tunnelling between branches, on forces from r²SCAN+U", "program": "The DFT code, phono3py 4.13 and FourPhonon 1.3, with our own scripts for the force constants", "known_error": "In our test of r²SCAN near 300 K on 44 crystals that are bonded in three dimensions, it lay typically 13% above single crystals' measured values and 50% above polycrystals', and one in ten was off by a factor of 2. None of those was a metal or a magnet, or held hydrogen."}, "notes": ["The conductivity is a mean over directions, for the perfect lattice as it is at 0 K, whether or not that survives to this temperature.", "The force constants were fitted to the forces in 78 randomly displaced supercells, with Born charges found by perturbation theory with PBEsol+U, on the crystal as relaxed in that, with a U of 3.5 eV on Fe.", "The forces are those of the antiferromagnetic state that was calculated, at 0 K. Heat that the spins carry is left out, and so is their scattering of phonons. That scattering would lower the lattice's part, above all where the spins are disordered. In our test at 300 K, MnF₂, MnO and MnTe, and NiO and Fe₂O₃ with a U, came out at 0.7 to 1.4 times their measured conductivities, but Cr₂O₃ at 3.4 times.", "The strongest bonds set the cubic forces' share, which says little of a loosely held atom.", "The carriers' medians are weighted by the heat that each mode carries, and that of the free path needn't be the product of the other two. These medians follow whichever modes still carry the heat, so more scattering can raise them.", "Branches are counted from the lowest at each wavevector.", "The phonons' mesh has 3,969 wavevectors, and a listed mode's share of the heat is that of all its equivalent wavevectors together. The modes nearest Γ also stand for the longer waves that the mesh misses, so their shares, and those of the lowest frequencies, depend on the mesh.", "Tunnelling between branches is in the conductivity, and is left out of the shares of the heat and of the medians.", "The grains' walls are taken to scatter every phonon. The values by axis within one grain include tunnelling.", "The crystal is taken as perfectly ordered, and any mixing of its elements on one kind of site, as in a solid solution, would usually lower the conductivity, and greatly if their masses differ widely.", "The heat capacity and the diffusivity too are the vibrations' alone.", "Wavevectors q are in the reciprocal axes of the conventional cell.", "The remaining notes are on the crystal's structure and ground state.", "In our tests on oxides, the gap in r²SCAN with a U missed measured ones by 0.5 eV on average, and was about as often too wide as too narrow.", "r²SCAN+U can choose the wrong magnetic order, or give one to a crystal that really has none."], "structure": {"cell": {"a": 3.029, "c": 16.04}, "sites": [["Na", "3a", 0, 0, 0], ["Fe", "3b", 0, 0, 0.5], ["O", "6c", 0, 0, 0.2344]], "relaxed_in": "r²SCAN+U (U = 2.5 eV on Fe)", "starting_structure": "a calculated one from the Materials Project"}, "values": {"conductivity_W_per_m_K": 12, "conductivity_by_axis_W_per_m_K": {"a": 14, "b": 14, "c": 7.4}, "isotopically_pure_conductivity_W_per_m_K": 12, "conductivity_in_100_nm_grains_W_per_m_K": 8.4, "conductivity_by_axis_within_one_100_nm_grain_W_per_m_K": {"a": 10, "b": 10, "c": 4.6}, "frequency_below_which_heat_is_carried_in_100_nm_grains_cm-1": {"50%": 148, "90%": 278}, "percent_of_heat_by_the_lowest_three_branches_in_100_nm_grains": 70, "lattice_thermal_diffusivity_mm2_per_s": 3.7, "isochoric_heat_capacity_MJ_per_m3_K": 3.14, "heat_carriers": {"median_free_path_nm": 20, "median_speed_km_per_s": 4.0, "median_lifetime_ps": 4.7, "percent_of_heat_capacity_that_carries_half_the_heat": 1.8}, "frequency_below_which_heat_is_carried_cm-1": {"50%": 121, "90%": 253}, "percent_of_heat_by_frequency_cm-1": {"0 to 50": 21, "50 to 100": 22, "100 to 150": 20, "150 to 200": 13, "200 to 250": 14, "250 to 300": 4, "300 to 350": 2, "over 350": 4}, "percent_of_heat_by_branch": {"1": 15, "2": 35, "3": 28, "4": 8, "5": 7, "6": 2, "7 to 12": 5}, "modes_that_carry_the_most_heat": [{"branch": 3, "at": "q = (1/21, 0, 0)", "equivalent_wavevectors": 6, "frequency_cm-1": 48, "speed_km_per_s": 7.9, "lifetime_ps": 39, "percent_of_heat": 5.3}, {"branch": 2, "at": "q = (1/21, 0, 0)", "equivalent_wavevectors": 6, "frequency_cm-1": 28, "speed_km_per_s": 4.5, "lifetime_ps": 73, "percent_of_heat": 3.3}, {"branch": 2, "at": "q = (0, 1/21, 1/3)", "equivalent_wavevectors": 6, "frequency_cm-1": 43, "speed_km_per_s": 4.6, "lifetime_ps": 66, "percent_of_heat": 3.0}, {"branch": 2, "at": "q = (1/21, 0, 1/3)", "equivalent_wavevectors": 6, "frequency_cm-1": 43, "speed_km_per_s": 4.5, "lifetime_ps": 60, "percent_of_heat": 2.7}, {"branch": 3, "at": "q = (0, 0, 1/3)", "equivalent_wavevectors": 2, "frequency_cm-1": 48, "speed_km_per_s": 6.8, "lifetime_ps": 53, "percent_of_heat": 2.4}, {"branch": 3, "at": "q = (0, 1/21, 1/3)", "equivalent_wavevectors": 6, "frequency_cm-1": 63, "speed_km_per_s": 6.8, "lifetime_ps": 17, "percent_of_heat": 1.7}, {"branch": 3, "at": "q = (1/21, 1/21, 0)", "equivalent_wavevectors": 6, "frequency_cm-1": 83, "speed_km_per_s": 7.7, "lifetime_ps": 13, "percent_of_heat": 1.3}, {"branch": 3, "at": "q = (1/21, 1/21, 1/3)", "equivalent_wavevectors": 12, "frequency_cm-1": 91, "speed_km_per_s": 7.2, "lifetime_ps": 6.9, "percent_of_heat": 1.2}], "heat_capacity_weighted_anharmonic_linewidth_percent_of_frequency": 2.4, "cubic_forces_at_classical_thermal_displacements_percent_of_harmonic": 17, "four_phonon_percent_of_heat_carrying_phonons_scattering": 7, "tunnelling_percent_of_conductivity": 2}, "ground_state": {"method": "r²SCAN+U", "program": "dft", "energy_above_hull_meV_per_atom": 0, "magnetic_order": "antiferromagnetic"}, "notes_on_the_results": {"notes": ["The conductivity would be 8% higher without four-phonon scattering, and 2% lower in the relaxation-time approximation.", "Our own correction for the longest sound waves, which phono3py's mesh samples poorly, gives 9% of the conductivity.", "By the fitted force constants, the lowest optical mode at Γ is 176 cm⁻¹, moving the atoms mostly perpendicular to c, with 70% of its kinetic energy on Na and 30% on Fe; and the lowest mode of the waves that double the cell, at q = (0, 0, 3/2), is 86 cm⁻¹, moving the atoms mostly perpendicular to c, with 75% of its kinetic energy on Fe and 25% on O. A mode can be low because its atoms are heavy, so these shares needn't show which atom is held most loosely.", "A separate calculation of its harmonic spectrum, by frozen waves, found no imaginary mode at its own wavevectors."]}, "run_times": {"this_property": ["Drawing of randomly displaced supercells: 1 s on 4 vCPUs (AMD EPYC).", "r²SCAN+U single point, 33 runs (spin-polarised): from 5 s (24 atoms, 24 k-points) to 43 s (40 atoms, 45 k-points) on 16 vCPUs, summing to 7.7 min.", "r²SCAN+U single point, 49 runs (spin-polarised): from 15 s (24 atoms, 24 k-points) to 4.9 min (40 atoms, 24 k-points) on 4 vCPUs, summing to 43 min.", "PBEsol+U single point, 2 runs (8 atoms, spin-polarised): 4 s (121 k-points) and 7 s (432 k-points) on 4 vCPUs (Intel Xeon 6975P-C).", "PBEsol+U relaxation (8 atoms, 121 k-points, spin-polarised, 5 steps): 8 s on 4 vCPUs (Intel Xeon Platinum 8488C).", "PBEsol+U single point with band energies, 3 runs (8 atoms, 432 k-points, spin-polarised): from 6 s (bands at 11 k-points) to 22 s (bands at 89 k-points) on 4 vCPUs (Intel Xeon), summing to 42 s.", "PBEsol+U DFPT permittivity and Born charges with their ground state (8 atoms, 289 k-points, further k-points of its own for the field's response, spin-polarised): 1.7 min on 4 vCPUs (Intel Xeon Platinum 8488C).", "phono3py and FourPhonon, phonon Boltzmann transport with three-phonon scattering and randomly sampled four-phonon processes, after a fit of force constants to given forces (4 atoms, 3,969 three-phonon q-points): 4.2 min on 16 vCPUs (AMD EPYC).", "Together these used 6.2 vCPU-hours."]}}